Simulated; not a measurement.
{"formula": "ScNi2Ge2", "space_group": "P4/nmm", "property": "relaxed structure and formation energy", "method": {"name": "r²SCAN", "program": "dft", "known_error": "On alloys and other crystals with few anions or none in our tests, it missed measured formation enthalpies by 0.05 eV per atom and volumes by 1.5% on average. Its competing phases and elements may have used any of our builds. Put on one zero, their energies agreed within 0.13 meV per atom in nine of ten, but about one magnetic run in fifty ended in another state."}, "notes": ["A learned potential took the relaxation's first steps, and DFT finished it. No distortion of lower symmetry was looked for, except any that an order of spins or orbitals brings, so the crystal may be unstable against one.", "The hull is built from a list of measured and predicted phases of these elements, in the same method. Most of those were relaxed by a learned potential and then loosely by DFT, which in a few left the potential's cell as it was.", "In our tests the cohesive energies of 22 transition metals missed by 0.4 eV per atom on average, and a compound carries its elements' errors in proportion.", "The states at the Fermi level are averaged over about 0.1 eV.", "A label such as Ni1 counts that element's sites, in the structure's order.", "The formation energy is relative to hcp Sc (ferromagnetic in r²SCAN, unlike the real metal; the moments lower that metal by about 40 meV per Sc atom), ferromagnetic fcc Ni and diamond Ge."], "caution": "Some of these results are doubtful; see the notes after them.", "values": {"formation_energy_eV_per_atom": -0.592, "energy_above_hull_meV_per_atom": 39, "cohesive_energy_eV_per_atom": 4.81, "band_gap_eV": 0.0, "states_at_fermi_level_per_eV_per_atom": 0.56, "unenhanced_sommerfeld_coefficient_mJ_per_K2_per_mol_of_atoms": 1.31, "density_g_per_cm3": 6.92, "volume_Å3_per_atom": 14.76, "magnetic_order": "none", "kind_of_order_is_decided_in_this_method": false, "list_of_orders": [{"order": "parallel spins (0.4 μB on Ni)", "energy_meV_per_magnetic_atom": 0}, {"order": "spins opposed in all of the Ni1–Ni1 pairs at 9.84 Å (0.3 μB on Ni)", "energy_meV_per_magnetic_atom": 2.1}, {"order": "no moments", "energy_meV_per_magnetic_atom": 5.3}], "dimensions_of_bonding": 3, "is_polar": false, "nearest_neighbours_Å": {"Ni–Ge": 2.27, "Sc–Ge": 2.96}, "neighbours": {"Sc": "8 Ge (4 at 2.96 and 4 at 3.15 Å) and 8 Ni (4 at 3.00 and 4 at 3.08 Å)", "Ni1": "4 Ge at 2.35 Å, 4 Ni at 2.75 Å and 4 Sc at 3.08 Å [distorted cuboctahedron]", "Ni2": "5 Ge (1 at 2.27 and 4 at 2.34 Å) and 4 Sc at 3.00 Å", "Ge1": "4 Ni at 2.34 Å, 4 Ge at 2.75 Å and 4 Sc at 3.15 Å [distorted cuboctahedron]", "Ge2": "5 Ni (1 at 2.27 and 4 at 2.35 Å) and 4 Sc at 2.96 Å"}, "shortest_distances_of_other_pairs_Å": {"Sc–Sc": 3.9}, "lowest_mixture_of_other_formulas": [{"formula": "Sc3Ni4Ge4", "space_group": "Immm", "share_of_atoms": 0.733, "formation_energy_eV_per_atom": -0.764, "structure_is_from": "the Materials Project"}, {"formula": "NiGe", "space_group": "Pnma", "share_of_atoms": 0.267, "formation_energy_eV_per_atom": -0.263, "structure_is_from": "the Materials Project"}], "energy_above_that_mixture_meV_per_atom": 39}, "structure": {"origin_choice": 2, "cell": {"a": 3.896, "c": 9.721}, "sites": [["Sc", "2c", 0.25, 0.25, 0.2453], ["Ni", "2a", 0.75, 0.25, 0], ["Ni", "2c", 0.25, 0.25, 0.6325], ["Ge", "2b", 0.75, 0.25, 0.5], ["Ge", "2c", 0.25, 0.25, 0.8656]], "relaxed_in": "r²SCAN", "before_relaxation": {"source": "a calculated one from the Alexandria database", "space_group": "P4/nmm", "origin_choice": 2, "cell": {"a": 3.956, "c": 9.725}, "sites": [["Sc", "2c", 0.25, 0.25, 0.2445], ["Ni", "2a", 0.75, 0.25, 0], ["Ni", "2c", 0.25, 0.25, 0.6325], ["Ge", "2b", 0.75, 0.25, 0.5], ["Ge", "2c", 0.25, 0.25, 0.8668]]}}, "notes_on_the_results": {"notes": ["Another structure of this formula, one built by analogy with a form of LuNi₂Ge₂, in space group I4/mmm, lies 3 meV per atom below the crystal, which counts as a tie, and has nearly the same volume.", "The magnetic order is undecided, since the lowest states are too close to rank with confidence. One of them has a net moment of 0.4 μB per formula unit, and the values are for another.", "This is the lowest state found from 11 collinear starts. The list's distances and energies, per magnetic atom, are from rougher runs with fewer k-points, on the structure relaxed from parallel spins. With the two compared states relaxed and with the full k-points, this state lies 1.3 meV per magnetic atom below parallel spins. The atoms that count as magnetic here are half of the Ni."]}, "run_times": {"relaxation_and_ground_state": ["The learned potential PET-OMat, first guess at the structure, which DFT may not use (10 atoms): 15 s on 4 vCPUs (AMD EPYC).", "r²SCAN single point, 6 runs (10 atoms): from 8 s (72 k-points, spin-polarised) to 22 s (588 k-points, spin-polarised) on 4 vCPUs, summing to 86 s.", "r²SCAN single point, 5 runs (spin-polarised): from 11 s (10 atoms, 648 k-points) to 85 s (40 atoms, 64 k-points, light settings) on 16 vCPUs, summing to 3.1 min.", "r²SCAN relaxation, 2 runs (10 atoms): 10 s (256 k-points, spin-polarised, 7 steps) and 21 s (648 k-points, 5 steps) on 16 vCPUs (AMD EPYC).", "r²SCAN relaxation (10 atoms, 256 k-points, 4 steps): 24 s on 4 vCPUs (Intel Xeon).", "r²SCAN single point (10 atoms, 256 k-points, spin-polarised, light settings): 75 s on 4 vCPUs (AMD EPYC).", "r²SCAN single point, 5 runs (20 atoms, 128 k-points, spin-polarised, light settings): 23 to 61 s each on 16 vCPUs, summing to 3.0 min.", "r²SCAN single point with band energies (10 atoms, 294 k-points, bands at 160 k-points): 10 s on 16 vCPUs (AMD EPYC).", "Together these used 2.0 vCPU-hours."]}}